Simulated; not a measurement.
{"title": "The residual resistivity of amorphous Ir30Ta45N25", "composition, at.%": {"Ir": 30.0, "Ta": 45.0, "N": 25.0}, "series": ["The residual resistivity of amorphous Ir–Ta–N with Ir:Ta about 2:3", "The residual resistivity of amorphous Ir–Ta–N with about 25 at.% N"], "method": "The Kubo–Greenwood formula, summed by our own script on the levels and velocities of plane-wave PAW DFT in VASP 6.6.1, in r²SCAN, PBEsol and LDA, all on structures that PBEsol relaxed at 520 eV on 2×2×2 k-points. Each method has one self-consistent run on each cell, on 8 other inequivalent k-points, at 400 eV, with a Gaussian smearing of 0.1 eV and the PBE PAW datasets N, Ta and Ir. The runs have no spin, and no moments were tried. A periodic cell conducts perfectly by itself, so each one's conductivity, as a mean over directions, was summed with an added scattering rate η of 0.1 to 0.5 eV (a Lorentzian's half width), and fitted to 1/(ρ + aη) + cη. The result is the cells' mean ρ, and the extrapolation is our own. The atoms are at rest, so it leaves out phonons, as well as grain boundaries, surfaces, spin–orbit coupling and localisation beyond the cell.", "structures found by": "Three glasses of 140 atoms in a cube were quenched on the learned potential PET-MAD-XS, which has no spin, with every mass set to 40 u. Each random packing was held at 4200 K for 4 ps, cooled to 1260 K at a fixed volume, in 20 ps, and then further at zero pressure. The learned potential PET-MAD relaxed its atoms, and PBEsol then relaxed those and its volume. That is a far faster quench than any real one, and a deposited film may be less dense, differently ordered, partly crystalline or of several phases.", "our tests": "We haven't tested the size of the glass's cell, or the speed of its quench.", "lab check": "This method missed its lab check on glasses. r²SCAN (or PBEsol, for one with moments) was off by a factor of 1.5 on average, where our limit for passing is 1.35, against the measured resistivities of 14 amorphous alloys of transition metals with Si, Al or N. It was too low for 12 of them, and sevenfold too low for the richest in Si. It also put two of Ti with Si in the wrong order, among three pairs that differ only in composition. All were of two elements, only one had N, and none had Cu, Ru, Rh, Ir, B, C, O or two transition metals.", "results": {"r²SCAN": {"the residual resistivity, in µΩ·cm": 244, "the same from each cell alone, µΩ·cm": [246, 252, 232], "the same from η of 0.2 to 0.6 eV, µΩ·cm": 239, "states at the Fermi level, per eV and atom": 0.45}, "PBEsol": {"the residual resistivity, in µΩ·cm": 225, "the same from each cell alone, µΩ·cm": [229, 232, 215], "the same from η of 0.2 to 0.6 eV, µΩ·cm": 221, "states at the Fermi level, per eV and atom": 0.49}, "LDA": {"the residual resistivity, in µΩ·cm": 221, "the same from each cell alone, µΩ·cm": [224, 227, 212], "the same from η of 0.2 to 0.6 eV, µΩ·cm": 217, "states at the Fermi level, per eV and atom": 0.49}}, "the methods' range, as % of their mean": 10, "each element's rough share of the states at the Fermi level within the atoms' spheres, in r²SCAN, %": {"Ir": 38, "Ta": 58, "N": 4}, "the relaxed cells, in PBEsol": {"density, g/cm³": 16.6, "shortest and typical distance from an atom of the first element to the nearest of the second, Å": {"N–N": [2.45, 2.66], "N–Ir": [2.06, 3.17], "N–Ta": [1.92, 2.04], "Ir–Ir": [2.47, 2.62], "Ir–Ta": [2.43, 2.57], "Ta–Ta": [2.54, 2.91]}}, "the first cell": {"vectors, Å": [[12.567, 0.0, 0.0], [0.0, 12.567, 0.0], [0.0, 0.0, 12.567]], "atoms, Å": [["N", 11.24, 7.1, 0.98], ["N", 11.14, 3.31, 7.74], ["N", 5.42, 6.6, 0.84], ["N", 0.62, 11.02, 10.82], ["N", 9.12, 5.12, 2.52], ["N", 10.71, 9.92, 10.5], ["N", 0.78, 6.15, 2.81], ["N", 12.46, 9.18, 0.24], ["N", 4.99, 5.83, 6.1], ["N", 7.6, 7.22, 2.48], ["N", 6.35, 3.69, 7.49], ["N", 3.76, 9.66, 6.75], ["N", 6.55, 0.63, 2.33], ["N", 4.92, 3.18, 4.62], ["N", 5.87, 0.19, 11.38], ["N", 8.04, 11.82, 4.02], ["N", 1.72, 6.11, 8.38], ["N", 12.24, 0.89, 9.52], ["N", 11.16, 5.35, 4.73], ["N", 2.71, 0.23, 10.21], ["N", 2.77, 7.43, 5.8], ["N", 11.81, 4.22, 1.65], ["N", 3.0, 1.44, 7.15], ["N", 8.59, 5.36, 7.81], ["N", 7.57, 2.13, 5.47], ["N", 6.44, 5.78, 9.47], ["N", 0.35, 7.95, 7.09], ["N", 10.25, 7.15, 9.54], ["N", 7.65, 5.76, 5.16], ["N", 9.42, 3.92, 5.75], ["N", 3.13, 4.7, 2.95], ["N", 3.94, 4.27, 8.41], ["N", 5.11, 1.92, 9.44], ["N", 11.34, 5.82, 7.36], ["N", 4.4, 11.62, 8.84], ["Ta", 0.42, 4.23, 8.11], ["Ta", 11.82, 11.34, 9.27], ["Ta", 9.19, 6.98, 1.26], ["Ta", 5.17, 0.67, 0.79], ["Ta", 4.25, 11.43, 11.01], ["Ta", 1.22, 4.14, 2.52], ["Ta", 11.09, 8.01, 11.5], ["Ta", 12.19, 7.04, 8.78], ["Ta", 5.01, 9.7, 8.39], ["Ta", 6.6, 5.73, 7.37], ["Ta", 9.83, 3.5, 1.39], ["Ta", 5.85, 4.99, 4.5], ["Ta", 6.94, 10.93, 11.94], ["Ta", 7.52, 7.74, 4.39], ["Ta", 2.48, 9.55, 5.1], ["Ta", 12.55, 3.25, 0.02], ["Ta", 8.69, 0.64, 2.42], ["Ta", 4.84, 7.92, 5.78], ["Ta", 11.48, 10.95, 12.14], ["Ta", 10.24, 4.79, 8.89], ["Ta", 2.93, 11.08, 2.68], ["Ta", 2.59, 6.41, 3.96], ["Ta", 3.71, 1.87, 10.91], ["Ta", 6.21, 3.73, 9.77], ["Ta", 9.11, 11.39, 10.12], ["Ta", 11.27, 9.07, 1.97], ["Ta", 11.26, 5.81, 2.73], ["Ta", 0.58, 0.53, 1.88], ["Ta", 4.48, 3.19, 2.49], ["Ta", 3.89, 5.23, 1.09], ["Ta", 8.26, 3.09, 7.19], ["Ta", 6.42, 6.22, 11.49], ["Ta", 12.11, 9.36, 5.94], ["Ta", 4.73, 2.47, 7.64], ["Ta", 6.45, 8.4, 1.19], ["Ta", 8.5, 3.73, 3.96], ["Ta", 3.71, 11.96, 6.86], ["Ta", 1.6, 1.29, 8.78], ["Ta", 9.56, 10.38, 4.1], ["Ta", 11.31, 1.28, 7.71], ["Ta", 6.2, 0.08, 9.24], ["Ta", 6.75, 10.71, 5.28], ["Ta", 3.17, 5.54, 6.94], ["Ta", 1.73, 9.97, 12.3], ["Ta", 8.14, 7.05, 9.27], ["Ta", 0.82, 0.56, 11.39], ["Ta", 9.55, 5.98, 6.0], ["Ta", 10.56, 1.11, 10.66], ["Ta", 0.73, 7.27, 0.93], ["Ta", 6.14, 1.58, 4.11], ["Ta", 3.21, 2.14, 5.14], ["Ta", 3.03, 5.45, 9.8], ["Ta", 7.5, 1.41, 11.83], ["Ta", 3.67, 7.63, 12.48], ["Ta", 11.9, 12.46, 4.87], ["Ta", 2.29, 8.27, 7.72], ["Ta", 11.38, 3.32, 5.48], ["Ta", 0.02, 6.32, 5.77], ["Ta", 10.07, 9.11, 8.7], ["Ta", 6.76, 11.09, 2.42], ["Ta", 6.87, 5.31, 1.88], ["Ta", 8.96, 0.54, 5.42], ["Ta", 2.09, 11.02, 9.36], ["Ir", 10.27, 3.48, 11.44], ["Ir", 9.1, 12.11, 0.05], ["Ir", 7.08, 2.6, 1.71], ["Ir", 0.86, 1.64, 6.39], ["Ir", 2.49, 2.58, 0.54], ["Ir", 6.5, 0.66, 6.61], ["Ir", 10.67, 1.75, 3.51], ["Ir", 12.15, 5.17, 10.75], ["Ir", 6.91, 8.4, 7.16], ["Ir", 9.22, 8.99, 6.28], ["Ir", 7.5, 9.55, 9.58], ["Ir", 1.19, 7.37, 10.9], ["Ir", 3.1, 8.9, 10.2], ["Ir", 9.45, 5.92, 11.23], ["Ir", 3.17, 1.11, 2.73], ["Ir", 10.88, 11.68, 2.16], ["Ir", 0.41, 10.58, 3.4], ["Ir", 1.86, 5.28, 12.24], ["Ir", 4.91, 7.16, 9.06], ["Ir", 7.81, 4.1, 12.17], ["Ir", 5.29, 3.39, 12.41], ["Ir", 1.48, 4.21, 5.65], ["Ir", 2.73, 12.32, 0.44], ["Ir", 8.11, 8.25, 11.79], ["Ir", 2.76, 8.55, 2.15], ["Ir", 8.83, 9.92, 1.34], ["Ir", 1.57, 3.28, 10.4], ["Ir", 0.85, 11.38, 7.07], ["Ir", 0.84, 2.13, 3.84], ["Ir", 5.51, 8.93, 11.11], ["Ir", 10.48, 11.35, 6.8], ["Ir", 5.07, 9.53, 3.57], ["Ir", 0.52, 8.01, 3.74], ["Ir", 10.42, 7.93, 4.24], ["Ir", 11.02, 1.24, 0.63], ["Ir", 8.8, 0.68, 8.21], ["Ir", 1.98, 12.31, 4.82], ["Ir", 4.64, 10.25, 0.84], ["Ir", 4.66, 12.09, 4.54], ["Ir", 4.93, 6.99, 3.12], ["Ir", 8.45, 2.66, 9.78], ["Ir", 7.8, 10.99, 7.5]]}, "run_times": ["melting and quenching, on the learned potential PET-MAD-XS, 3 runs (140 atoms): 1,572 to 1,602 s each on 4 vCPUs (AMD EPYC).", "relaxations with the learned potential PET-MAD, and not DFT, 3 runs (140 atoms): 21 to 27 s each on 4 vCPUs (Intel Xeon).", "PBEsol relaxation, in VASP, 8 runs (140 atoms): 325 to 4,103 s each on 32 vCPUs (AMD EPYC, Intel Xeon).", "r²SCAN single point with optical matrix elements, in VASP, 3 runs (140 atoms): 1,175 to 2,195 s each on 32 vCPUs (AMD EPYC, Intel Xeon).", "PBEsol single point with optical matrix elements, in VASP, 3 runs (140 atoms): 976 to 1,089 s each on 32 vCPUs (AMD EPYC).", "LDA single point with optical matrix elements, in VASP, 3 runs (140 atoms): 713 to 1,279 s each on 32 vCPUs (AMD EPYC, Intel Xeon)."]}